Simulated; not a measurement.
{"material": "amorphous Ca₀.₇Y₀.₃O₁.₁₅ on 4H-SiC", "family": "amorphous insulators on GaN and silicon carbide", "design": {"channel": "4H-SiC", "host": "Ca", "guest": "Y", "share": 0.3, "nitrogen": 0}, "what": "one periodic stack of amorphous Ca₀.₇Y₀.₃O₁.₁₅ and 4H-SiC(0001), with two interfaces", "formula": "Ca33Y14C120H24O66Si120", "method": "Quenched from the melt with the learned potential PET-MAD, and partly relaxed in r²SCAN with the channel's inner planes held. The barriers use this stack's line-up, HSE06 edges for the channel, and dielectric-dependent PBE0 edges for the vibrating glass. The channel is two mirrored halves, whose backs are capped with hydrogen and face each other across a gap.", "check_against_measurements": {"summary": "Barriers for holes were compared with 18 photoemission values from three groups, mostly of simple oxides on GaN. A change of insulator within one group's values was 0.63 eV off, against 1.03 eV for predicting no change, but among the metal oxides alone it was hardly better than predicting no change. Barriers for electrons failed the same check (1.6 eV off, no better than no change), and oxynitrides, the interface's own dipole and the other properties are unchecked.", "properties": {"barrier for holes": {"bar": "missed, with an error in a change of 0.63 eV, where 0.5 was allowed and predicting no change gives 1.03", "least_change_taken_as_resolved": "0.65 eV"}}, "failed": {"barrier for electrons": "an error in a change of 1.63 eV, against a bar of 0.50 and 1.60 for predicting no change"}}, "known_limit": "Against 12 measured cases on GaN and SiC, ten of this method's conduction edges were within about 0.8 eV, as often high as low. MgO's was about 3 eV too low, and that of an oxide of Al and Ti 1.5 eV too high. So a change in the barrier for electrons between insulators was no better than predicting none.", "caveats": ["By our own rule, a cell is partly crystallised if its cations' strongest Bragg peak is over half a perfect crystal's. Glassy ones have 0.15 to 0.4 of it, and some lie between.", "The hybrid's gaps of these glasses can miss those of real films by about 2 eV either way. Silica's is 9.9 eV against a measured 8.9 (Afanas'ev and Stesmans, 2000), and MgO's barriers on GaN are 2.3 eV for holes and 0.1 for electrons, against a measured 1.2 and 2.8 (Supardan and colleagues, 2019)."], "quench_ps": 13.8, "partly_crystallised": false, "strongest_bragg_peak_of_the_cations": 0.421, "barriers_ev": {"electrons": -0.472, "holes": 2.48}, "r2scan_gap_at_one_k_point_ev": 0.764, "largest_force_left_ev_angstrom": 0.162, "structure_from_learned_potential": {"lattice_angstrom": [[9.228, 5.328, 0.0], [-9.228, 5.328, 0.0], [0.0, 0.0, 50.568]], "sites_fractional": [["Si", 0.9985, 0.505, 0.5422], ["Si", 0.1754, 0.8404, 0.5431], ["Si", 0.992, 0.9893, 0.5427], ["Si", 0.1637, 0.3338, 0.5432], ["Si", 0.3327, 0.6663, 0.5352], ["Si", 0.33, 0.1738, 0.5432], ["Si", 0.5112, 0.506, 0.5434], ["Si", 0.6622, 0.8391, 0.5424], ["Si", 0.4986, 0.0033, 0.5424], ["Si", 0.6667, 0.3248, 0.5426], ["Si", 0.8334, 0.6646, 0.5424], ["Si", 0.8411, 0.1697, 0.5422], ["C", 0.1673, 0.6697, 0.5291], ["C", 0.3354, 0.0077, 0.5298], ["C", 0.1601, 0.1651, 0.5303], ["C", 0.3366, 0.499, 0.5305], ["C", 0.4965, 0.8358, 0.5286], ["C", 0.5022, 0.3353, 0.5303], ["C", 0.6696, 0.6735, 0.5299], ["C", 0.8321, 0.9998, 0.5294], ["C", 0.6693, 0.1624, 0.5293], ["C", 0.83, 0.497, 0.5294], ["C", 0.0033, 0.8299, 0.5298], ["C", 0.0026, 0.3392, 0.5296], ["Si", 0.166, 0.6674, 0.4915], ["Si", 0.3336, 0.0021, 0.4926], ["Si", 0.1649, 0.1659, 0.4928], ["Si", 0.334, 0.4988, 0.492], ["Si", 0.5001, 0.8346, 0.4913], ["Si", 0.5007, 0.3337, 0.4928], ["Si", 0.6677, 0.6679, 0.4926], ["Si", 0.8333, 0.9999, 0.4924], ["Si", 0.6671, 0.166, 0.4923], ["Si", 0.8321, 0.499, 0.4924], ["Si", 0.0008, 0.8329, 0.4926], ["Si", 0.9999, 0.3338, 0.4924], ["C", 0.1667, 0.5, 0.4798], ["C", 0.3333, 0.8333, 0.4798], ["C", 0.1667, 1.0, 0.4798], ["C", 0.3333, 0.3333, 0.4798], ["C", 0.5, 0.6667, 0.4798], ["C", 0.5, 0.1667, 0.4798], ["C", 0.6667, 0.5, 0.4798], ["C", 0.8333, 0.8333, 0.4798], ["C", 0.6667, 1.0, 0.4798], ["C", 0.8333, 0.3333, 0.4798], ["C", 0.0, 0.6667, 0.4798], ["C", 0.0, 0.1667, 0.4798], ["Si", 0.1667, 0.5, 0.4423], ["Si", 0.3333, 0.8333, 0.4423], ["Si", 0.1667, 1.0, 0.4423], ["Si", 0.3333, 0.3333, 0.4423], ["Si", 0.5, 0.6667, 0.4423], ["Si", 0.5, 0.1667, 0.4423], ["Si", 0.6667, 0.5, 0.4423], ["Si", 0.8333, 0.8333, 0.4423], ["Si", 0.6667, 1.0, 0.4423], ["Si", 0.8333, 0.3333, 0.4423], ["Si", 0.0, 0.6667, 0.4423], ["Si", 0.0, 0.1667, 0.4423], ["C", 0.1667, 0.6667, 0.4299], ["C", 0.3333, 0.0, 0.4299], ["C", 0.1667, 0.1667, 0.4299], ["C", 0.3333, 0.5, 0.4299], ["C", 0.5, 0.8333, 0.4299], ["C", 0.5, 0.3333, 0.4299], ["C", 0.6667, 0.6667, 0.4299], ["C", 0.8333, 0.0, 0.4299], ["C", 0.6667, 0.1667, 0.4299], ["C", 0.8333, 0.5, 0.4299], ["C", 0.0, 0.8333, 0.4299], ["C", 0.0, 0.3333, 0.4299], ["Si", 0.1667, 0.6667, 0.3925], ["Si", 0.3333, 0.0, 0.3925], ["Si", 0.1667, 0.1667, 0.3925], ["Si", 0.3333, 0.5, 0.3925], ["Si", 0.5, 0.8333, 0.3925], ["Si", 0.5, 0.3333, 0.3925], ["Si", 0.6667, 0.6667, 0.3925], ["Si", 0.8333, 0.0, 0.3925], ["Si", 0.6667, 0.1667, 0.3925], ["Si", 0.8333, 0.5, 0.3925], ["Si", 0.0, 0.8333, 0.3925], ["Si", 0.0, 0.3333, 0.3925], ["C", 1.0, 0.5, 0.3802], ["C", 0.1667, 0.8333, 0.3802], ["C", 0.0, 0.0, 0.3802], ["C", 0.1667, 0.3333, 0.3802], ["C", 0.3333, 0.6667, 0.3802], ["C", 0.3333, 0.1667, 0.3802], ["C", 0.5, 0.5, 0.3802], ["C", 0.6667, 0.8333, 0.3802], ["C", 0.5, 1.0, 0.3802], ["C", 0.6667, 0.3333, 0.3802], ["C", 0.8333, 0.6667, 0.3802], ["C", 0.8333, 0.1667, 0.3802], ["Si", 1.0, 0.5, 0.3428], ["Si", 0.1667, 0.8333, 0.3428], ["Si", 0.0, 0.0, 0.3428], ["Si", 0.1667, 0.3333, 0.3428], ["Si", 0.3333, 0.6667, 0.3428], ["Si", 0.3333, 0.1667, 0.3428], ["Si", 0.5, 0.5, 0.3428], ["Si", 0.6667, 0.8333, 0.3428], ["Si", 0.5, 1.0, 0.3428], ["Si", 0.6667, 0.3333, 0.3428], ["Si", 0.8333, 0.6667, 0.3428], ["Si", 0.8333, 0.1667, 0.3428], ["C", 0.1667, 0.6667, 0.3303], ["C", 0.3333, 0.0, 0.3303], ["C", 0.1667, 0.1667, 0.3303], ["C", 0.3333, 0.5, 0.3303], ["C", 0.5, 0.8333, 0.3303], ["C", 0.5, 0.3333, 0.3303], ["C", 0.6667, 0.6667, 0.3303], ["C", 0.8333, 0.0, 0.3303], ["C", 0.6667, 0.1667, 0.3303], ["C", 0.8333, 0.5, 0.3303], ["C", 0.0, 0.8333, 0.3303], ["C", 0.0, 0.3333, 0.3303], ["H", 0.1667, 0.6667, 0.3091], ["H", 0.3333, 0.0, 0.3091], ["H", 0.1667, 0.1667, 0.3091], ["H", 0.3333, 0.5, 0.3091], ["H", 0.5, 0.8333, 0.3091], ["H", 0.5, 0.3333, 0.3091], ["H", 0.6667, 0.6667, 0.3091], ["H", 0.8333, 0.0, 0.3091], ["H", 0.6667, 0.1667, 0.3091], ["H", 0.8333, 0.5, 0.3091], ["H", 0.0, 0.8333, 0.3091], ["H", 0.0, 0.3333, 0.3091], ["Si", 0.0015, 0.5045, 0.9988], ["Si", 0.1691, 0.8357, 0.0075], ["Si", 0.0029, 0.0024, 0.9993], ["Si", 0.1664, 0.3364, 0.9998], ["Si", 0.3388, 0.6723, 0.9979], ["Si", 0.3349, 0.1685, 0.9996], ["Si", 0.4966, 0.4991, 0.9976], ["Si", 0.668, 0.8355, 0.9987], ["Si", 0.5059, 0.0054, 0.9983], ["Si", 0.6635, 0.334, 0.9984], ["Si", 0.8325, 0.6664, 0.9989], ["Si", 0.8345, 0.1718, 0.999], ["C", 0.1696, 0.6684, 0.0121], ["C", 0.3369, 0.0025, 0.0124], ["C", 0.1678, 0.1684, 0.0121], ["C", 0.3335, 0.504, 0.0117], ["C", 0.5022, 0.8372, 0.0116], ["C", 0.4991, 0.3346, 0.012], ["C", 0.6665, 0.6674, 0.0115], ["C", 0.8359, 0.0029, 0.0115], ["C", 0.6676, 0.1699, 0.0122], ["C", 0.8334, 0.5009, 0.0115], ["C", 0.0005, 0.8345, 0.0124], ["C", 0.0005, 0.3378, 0.0122], ["Si", 0.1673, 0.6657, 0.0502], ["Si", 0.3352, 0.0014, 0.0504], ["Si", 0.1669, 0.1676, 0.0495], ["Si", 0.334, 0.5011, 0.0491], ["Si", 0.5009, 0.8339, 0.0491], ["Si", 0.5, 0.3342, 0.0493], ["Si", 0.6659, 0.6662, 0.049], ["Si", 0.8337, 0.0008, 0.0491], ["Si", 0.6671, 0.1673, 0.0493], ["Si", 0.8325, 0.4992, 0.0491], ["Si", 0.999, 0.8334, 0.0504], ["Si", 0.9995, 0.3339, 0.0494], ["C", 0.1667, 0.5, 0.0621], ["C", 0.3333, 0.8333, 0.0621], ["C", 0.1667, 1.0, 0.0621], ["C", 0.3333, 0.3333, 0.0621], ["C", 0.5, 0.6667, 0.0621], ["C", 0.5, 0.1667, 0.0621], ["C", 0.6667, 0.5, 0.0621], ["C", 0.8333, 0.8333, 0.0621], ["C", 0.6667, 1.0, 0.0621], ["C", 0.8333, 0.3333, 0.0621], ["C", 0.0, 0.6667, 0.0621], ["C", 0.0, 0.1667, 0.0621], ["Si", 0.1667, 0.5, 0.0996], ["Si", 0.3333, 0.8333, 0.0996], ["Si", 0.1667, 1.0, 0.0996], ["Si", 0.3333, 0.3333, 0.0996], ["Si", 0.5, 0.6667, 0.0996], ["Si", 0.5, 0.1667, 0.0996], ["Si", 0.6667, 0.5, 0.0996], ["Si", 0.8333, 0.8333, 0.0996], ["Si", 0.6667, 1.0, 0.0996], ["Si", 0.8333, 0.3333, 0.0996], ["Si", 0.0, 0.6667, 0.0996], ["Si", 0.0, 0.1667, 0.0996], ["C", 0.1667, 0.6667, 0.1121], ["C", 0.3333, 0.0, 0.1121], ["C", 0.1667, 0.1667, 0.1121], ["C", 0.3333, 0.5, 0.1121], ["C", 0.5, 0.8333, 0.1121], ["C", 0.5, 0.3333, 0.1121], ["C", 0.6667, 0.6667, 0.1121], ["C", 0.8333, 0.0, 0.1121], ["C", 0.6667, 0.1667, 0.1121], ["C", 0.8333, 0.5, 0.1121], ["C", 0.0, 0.8333, 0.1121], ["C", 0.0, 0.3333, 0.1121], ["Si", 0.1667, 0.6667, 0.1494], ["Si", 0.3333, 0.0, 0.1494], ["Si", 0.1667, 0.1667, 0.1494], ["Si", 0.3333, 0.5, 0.1494], ["Si", 0.5, 0.8333, 0.1494], ["Si", 0.5, 0.3333, 0.1494], ["Si", 0.6667, 0.6667, 0.1494], ["Si", 0.8333, 0.0, 0.1494], ["Si", 0.6667, 0.1667, 0.1494], ["Si", 0.8333, 0.5, 0.1494], ["Si", 0.0, 0.8333, 0.1494], ["Si", 0.0, 0.3333, 0.1494], ["C", 1.0, 0.5, 0.1617], ["C", 0.1667, 0.8333, 0.1617], ["C", 0.0, 0.0, 0.1617], ["C", 0.1667, 0.3333, 0.1617], ["C", 0.3333, 0.6667, 0.1617], ["C", 0.3333, 0.1667, 0.1617], ["C", 0.5, 0.5, 0.1617], ["C", 0.6667, 0.8333, 0.1617], ["C", 0.5, 1.0, 0.1617], ["C", 0.6667, 0.3333, 0.1617], ["C", 0.8333, 0.6667, 0.1617], ["C", 0.8333, 0.1667, 0.1617], ["Si", 1.0, 0.5, 0.1992], ["Si", 0.1667, 0.8333, 0.1992], ["Si", 0.0, 0.0, 0.1992], ["Si", 0.1667, 0.3333, 0.1992], ["Si", 0.3333, 0.6667, 0.1992], ["Si", 0.3333, 0.1667, 0.1992], ["Si", 0.5, 0.5, 0.1992], ["Si", 0.6667, 0.8333, 0.1992], ["Si", 0.5, 1.0, 0.1992], ["Si", 0.6667, 0.3333, 0.1992], ["Si", 0.8333, 0.6667, 0.1992], ["Si", 0.8333, 0.1667, 0.1992], ["C", 0.1667, 0.6667, 0.2116], ["C", 0.3333, 0.0, 0.2116], ["C", 0.1667, 0.1667, 0.2116], ["C", 0.3333, 0.5, 0.2116], ["C", 0.5, 0.8333, 0.2116], ["C", 0.5, 0.3333, 0.2116], ["C", 0.6667, 0.6667, 0.2116], ["C", 0.8333, 0.0, 0.2116], ["C", 0.6667, 0.1667, 0.2116], ["C", 0.8333, 0.5, 0.2116], ["C", 0.0, 0.8333, 0.2116], ["C", 0.0, 0.3333, 0.2116], ["H", 0.1667, 0.6667, 0.2328], ["H", 0.3333, 0.0, 0.2328], ["H", 0.1667, 0.1667, 0.2328], ["H", 0.3333, 0.5, 0.2328], ["H", 0.5, 0.8333, 0.2328], ["H", 0.5, 0.3333, 0.2328], ["H", 0.6667, 0.6667, 0.2328], ["H", 0.8333, 0.0, 0.2328], ["H", 0.6667, 0.1667, 0.2328], ["H", 0.8333, 0.5, 0.2328], ["H", 0.0, 0.8333, 0.2328], ["H", 0.0, 0.3333, 0.2328], ["O", 0.0163, 0.5207, 0.9666], ["Ca", 0.8363, 0.6647, 0.709], ["Ca", 0.4738, 0.6557, 0.7105], ["O", 0.1604, 0.3328, 0.9678], ["Y", 0.2589, 0.5387, 0.6555], ["O", 0.8112, 0.6492, 0.6293], ["Ca", 0.4876, 0.8568, 0.9372], ["O", 0.9334, 0.2334, 0.7391], ["O", 0.1656, 0.3441, 0.5754], ["O", 0.6915, 0.4387, 0.6801], ["O", 0.6797, 0.856, 0.9119], ["O", 0.0312, 0.0992, 0.6749], ["O", 0.1558, 0.0838, 0.8531], ["Ca", 0.3537, 0.0637, 0.6043], ["Y", 0.8451, 0.2614, 0.8798], ["O", 0.487, 0.9747, 0.6297], ["O", 0.6658, 0.2939, 0.574], ["O", 0.8922, 0.0973, 0.8628], ["Ca", 0.2673, 0.0303, 0.8848], ["O", 0.1535, 0.9993, 0.6313], ["O", 0.692, 0.2835, 0.9062], ["Ca", 0.7167, 0.4183, 0.7617], ["O", 0.0281, 0.0057, 0.9114], ["Ca", 0.7433, 0.5085, 0.8822], ["O", 0.1131, 0.6262, 0.7932], ["O", 0.5301, 0.518, 0.5753], ["O", 0.8015, 0.9983, 0.6282], ["O", 0.0163, 0.3303, 0.9091], ["Y", 0.6884, 0.099, 0.6018], ["Ca", 0.3443, 0.4088, 0.7676], ["O", 0.7987, 0.6336, 0.7887], ["O", 0.8739, 0.4433, 0.8566], ["Ca", 0.9105, 0.5316, 0.6576], ["O", 0.3429, 0.2288, 0.9088], ["O", 0.367, 0.9571, 0.9155], ["O", 0.1554, 0.6354, 0.6277], ["O", 0.2022, 0.8472, 0.5749], ["Y", 0.5899, 0.8709, 0.6581], ["O", 0.2571, 0.197, 0.7413], ["Ca", 0.354, 0.3928, 0.6025], ["O", 0.0177, 0.7454, 0.6782], ["O", 0.9633, 0.953, 0.5739], ["Ca", 0.5909, 0.5449, 0.655], ["O", 0.8172, 0.3686, 0.795], ["Y", 0.9046, 0.5522, 0.8187], ["O", 0.4973, 0.6518, 0.787], ["O", 0.4668, 0.3029, 0.6302], ["O", 0.5646, 0.8418, 0.7413], ["O", 0.6556, 0.329, 0.9663], ["Ca", 0.0238, 0.3986, 0.603], ["Y", 0.3499, 0.7293, 0.7691], ["Ca", 0.838, 0.3541, 0.9425], ["Ca", 0.0294, 0.7409, 0.7639], ["Ca", 0.0458, 0.1111, 0.6039], ["O", 0.1246, 0.2547, 0.7877], ["Ca", 0.0182, 0.8181, 0.9392], ["O", 0.3758, 0.7436, 0.6783], ["Y", 0.3344, 0.0542, 0.7292], ["O", 0.6349, 0.8512, 0.5737], ["Y", 0.9146, 0.1975, 0.6607], ["O", 0.8564, 0.9446, 0.7891], ["O", 0.3355, 0.6809, 0.9657], ["O", 0.493, 0.9967, 0.5746], ["Ca", 0.8454, 0.0169, 0.942], ["Y", 0.8402, 0.8662, 0.885], ["O", 0.0076, 0.5324, 0.5736], ["O", 0.5064, 0.0169, 0.9665], ["Ca", 0.2447, 0.859, 0.6634], ["Ca", 0.7375, 0.7716, 0.5998], ["Ca", 0.7012, 0.7332, 0.8169], ["Ca", 0.5055, 0.3595, 0.7091], ["Ca", 0.5884, 0.2084, 0.6607], ["O", 0.3604, 0.1014, 0.6847], ["O", 0.2535, 0.5377, 0.7434], ["Ca", 0.9259, 0.8712, 0.6587], ["O", 0.5627, 0.2065, 0.7346], ["O", 0.8449, 0.6782, 0.9671], ["Ca", 0.1248, 0.2079, 0.8848], ["O", 0.3731, 0.4344, 0.6794], ["O", 0.7791, 0.6911, 0.8529], ["Y", 0.0467, 0.449, 0.7205], ["O", 0.4888, 0.4942, 0.966], ["O", 0.5988, 0.5519, 0.7357], ["O", 0.6671, 0.8395, 0.9665], ["O", 0.9239, 0.5408, 0.7361], ["Ca", 0.0115, 0.0943, 0.8237], ["O", 0.4653, 0.6511, 0.6282], ["O", 0.3345, 0.1523, 0.9678], ["Ca", 0.6627, 0.6566, 0.9417], ["Ca", 0.6815, 0.4486, 0.6019], ["Y", 0.4849, 0.1713, 0.9352], ["Ca", 0.3796, 0.7711, 0.6], ["Ca", 0.0177, 0.3871, 0.7812], ["O", 0.2666, 0.86, 0.7507], ["Ca", 0.022, 0.7233, 0.6017], ["O", 0.9227, 0.8584, 0.7396], ["O", 0.6834, 0.7541, 0.679], ["O", 0.6987, 0.0849, 0.6802], ["Y", 0.0207, 0.0928, 0.7554], ["Y", 0.2496, 0.1989, 0.6609], ["O", 0.0096, 0.9935, 0.967], ["Ca", 0.175, 0.4958, 0.942], ["O", 0.8357, 0.1794, 0.9669], ["O", 0.8049, 0.2952, 0.6294], ["O", 0.8397, 0.69, 0.9101], ["O", 0.8264, 0.6531, 0.5744], ["Ca", 0.1902, 0.1836, 0.9429], ["O", 0.0381, 0.4249, 0.6779], ["O", 0.3188, 0.1901, 0.5749], ["Ca", 0.686, 0.0823, 0.7265], ["O", 0.148, 0.3165, 0.6323], ["O", 0.8662, 0.1793, 0.5744], ["Y", 0.7048, 0.7619, 0.7606]]}, "structure_after_r2scan": {"lattice_angstrom": [[9.228, 5.328, 0.0], [-9.228, 5.328, 0.0], [0.0, 0.0, 50.568]], "sites_fractional": [["Si", 0.9977, 0.5023, 0.5425], ["Si", 0.1739, 0.8383, 0.5434], ["Si", 0.9887, 0.9869, 0.5425], ["Si", 0.163, 0.3327, 0.5432], ["Si", 0.3316, 0.6644, 0.5338], ["Si", 0.3273, 0.1708, 0.5435], ["Si", 0.5095, 0.5038, 0.5433], ["Si", 0.6616, 0.8369, 0.5425], ["Si", 0.4971, 0.0011, 0.5426], ["Si", 0.6646, 0.3223, 0.5427], ["Si", 0.8326, 0.6622, 0.5424], ["Si", 0.839, 0.168, 0.5421], ["C", 0.1661, 0.6679, 0.5294], ["C", 0.334, 0.0058, 0.5302], ["C", 0.1585, 0.1633, 0.5306], ["C", 0.3356, 0.4977, 0.5306], ["C", 0.4961, 0.8339, 0.5289], ["C", 0.4998, 0.3329, 0.5306], ["C", 0.6688, 0.6716, 0.5302], ["C", 0.8303, 0.9983, 0.5294], ["C", 0.6676, 0.1606, 0.5294], ["C", 0.8292, 0.495, 0.5297], ["C", 0.002, 0.8285, 0.53], ["C", 0.0015, 0.3373, 0.5298], ["Si", 0.1657, 0.6671, 0.4914], ["Si", 0.3334, 0.002, 0.4927], ["Si", 0.1642, 0.1653, 0.4929], ["Si", 0.3338, 0.4986, 0.4917], ["Si", 0.5002, 0.8345, 0.4912], ["Si", 0.5004, 0.3332, 0.4929], ["Si", 0.6678, 0.6677, 0.4927], ["Si", 0.8329, 0.9995, 0.4923], ["Si", 0.6668, 0.1657, 0.4924], ["Si", 0.832, 0.4983, 0.4925], ["Si", 0.0008, 0.8328, 0.4927], ["Si", 0.9995, 0.3334, 0.4925], ["C", 0.1667, 0.5, 0.4798], ["C", 0.3333, 0.8333, 0.4798], ["C", 0.1667, 1.0, 0.4798], ["C", 0.3333, 0.3333, 0.4798], ["C", 0.5, 0.6667, 0.4798], ["C", 0.5, 0.1667, 0.4798], ["C", 0.6667, 0.5, 0.4798], ["C", 0.8333, 0.8333, 0.4798], ["C", 0.6667, 1.0, 0.4798], ["C", 0.8333, 0.3333, 0.4798], ["C", 0.0, 0.6667, 0.4798], ["C", 0.0, 0.1667, 0.4798], ["Si", 0.1667, 0.5, 0.4423], ["Si", 0.3333, 0.8333, 0.4423], ["Si", 0.1667, 1.0, 0.4423], ["Si", 0.3333, 0.3333, 0.4423], ["Si", 0.5, 0.6667, 0.4423], ["Si", 0.5, 0.1667, 0.4423], ["Si", 0.6667, 0.5, 0.4423], ["Si", 0.8333, 0.8333, 0.4423], ["Si", 0.6667, 1.0, 0.4423], ["Si", 0.8333, 0.3333, 0.4423], ["Si", 0.0, 0.6667, 0.4423], ["Si", 0.0, 0.1667, 0.4423], ["C", 0.1667, 0.6667, 0.4299], ["C", 0.3333, 0.0, 0.4299], ["C", 0.1667, 0.1667, 0.4299], ["C", 0.3333, 0.5, 0.4299], ["C", 0.5, 0.8333, 0.4299], ["C", 0.5, 0.3333, 0.4299], ["C", 0.6667, 0.6667, 0.4299], ["C", 0.8333, 0.0, 0.4299], ["C", 0.6667, 0.1667, 0.4299], ["C", 0.8333, 0.5, 0.4299], ["C", 0.0, 0.8333, 0.4299], ["C", 0.0, 0.3333, 0.4299], ["Si", 0.1667, 0.6667, 0.3925], ["Si", 0.3333, 0.0, 0.3925], ["Si", 0.1667, 0.1667, 0.3925], ["Si", 0.3333, 0.5, 0.3925], ["Si", 0.5, 0.8333, 0.3925], ["Si", 0.5, 0.3333, 0.3925], ["Si", 0.6667, 0.6667, 0.3925], ["Si", 0.8333, 0.0, 0.3925], ["Si", 0.6667, 0.1667, 0.3925], ["Si", 0.8333, 0.5, 0.3925], ["Si", 0.0, 0.8333, 0.3925], ["Si", 0.0, 0.3333, 0.3925], ["C", 1.0, 0.5, 0.3802], ["C", 0.1667, 0.8333, 0.3802], ["C", 0.0, 0.0, 0.3802], ["C", 0.1667, 0.3333, 0.3802], ["C", 0.3333, 0.6667, 0.3802], ["C", 0.3333, 0.1667, 0.3802], ["C", 0.5, 0.5, 0.3802], ["C", 0.6667, 0.8333, 0.3802], ["C", 0.5, 1.0, 0.3802], ["C", 0.6667, 0.3333, 0.3802], ["C", 0.8333, 0.6667, 0.3802], ["C", 0.8333, 0.1667, 0.3802], ["Si", 1.0, 0.5, 0.3428], ["Si", 0.1667, 0.8333, 0.3428], ["Si", 0.0, 0.0, 0.3428], ["Si", 0.1667, 0.3333, 0.3428], ["Si", 0.3333, 0.6667, 0.3428], ["Si", 0.3333, 0.1667, 0.3428], ["Si", 0.5, 0.5, 0.3428], ["Si", 0.6667, 0.8333, 0.3428], ["Si", 0.5, 1.0, 0.3428], ["Si", 0.6667, 0.3333, 0.3428], ["Si", 0.8333, 0.6667, 0.3428], ["Si", 0.8333, 0.1667, 0.3428], ["C", 0.1667, 0.6667, 0.3303], ["C", 0.3333, 0.0, 0.3303], ["C", 0.1667, 0.1667, 0.3303], ["C", 0.3333, 0.5, 0.3303], ["C", 0.5, 0.8333, 0.3303], ["C", 0.5, 0.3333, 0.3303], ["C", 0.6667, 0.6667, 0.3303], ["C", 0.8333, 0.0, 0.3303], ["C", 0.6667, 0.1667, 0.3303], ["C", 0.8333, 0.5, 0.3303], ["C", 0.0, 0.8333, 0.3303], ["C", 0.0, 0.3333, 0.3303], ["H", 0.1667, 0.6667, 0.3091], ["H", 0.3333, 0.0, 0.3091], ["H", 0.1667, 0.1667, 0.3091], ["H", 0.3333, 0.5, 0.3091], ["H", 0.5, 0.8333, 0.3091], ["H", 0.5, 0.3333, 0.3091], ["H", 0.6667, 0.6667, 0.3091], ["H", 0.8333, 0.0, 0.3091], ["H", 0.6667, 0.1667, 0.3091], ["H", 0.8333, 0.5, 0.3091], ["H", 0.0, 0.8333, 0.3091], ["H", 0.0, 0.3333, 0.3091], ["Si", 0.0003, 0.502, 0.9991], ["Si", 0.169, 0.8342, 0.0078], ["Si", 0.0025, 0.0005, 0.9998], ["Si", 0.1662, 0.3343, 0.0], ["Si", 0.3375, 0.6691, 0.9985], ["Si", 0.3342, 0.1667, 1.0], ["Si", 0.4964, 0.4975, 0.9978], ["Si", 0.6674, 0.8331, 0.9989], ["Si", 0.505, 0.0025, 0.9989], ["Si", 0.6624, 0.3312, 0.9987], ["Si", 0.8316, 0.664, 0.9995], ["Si", 0.8338, 0.168, 0.9992], ["C", 0.1686, 0.6665, 0.0122], ["C", 0.3366, 0.001, 0.0126], ["C", 0.1677, 0.167, 0.0123], ["C", 0.3331, 0.5016, 0.0119], ["C", 0.5016, 0.8347, 0.0117], ["C", 0.4988, 0.3331, 0.012], ["C", 0.6658, 0.6656, 0.0116], ["C", 0.835, 0.0003, 0.0117], ["C", 0.6675, 0.1678, 0.0122], ["C", 0.8323, 0.4984, 0.0116], ["C", 0.0, 0.8325, 0.0127], ["C", 0.9999, 0.3353, 0.0121], ["Si", 0.167, 0.6655, 0.0503], ["Si", 0.3349, 0.001, 0.0505], ["Si", 0.1669, 0.1674, 0.0495], ["Si", 0.334, 0.5006, 0.0491], ["Si", 0.5008, 0.8334, 0.0491], ["Si", 0.4998, 0.3339, 0.0492], ["Si", 0.6656, 0.6657, 0.049], ["Si", 0.8335, 0.0004, 0.0492], ["Si", 0.6671, 0.1668, 0.0493], ["Si", 0.8321, 0.4985, 0.0491], ["Si", 0.9991, 0.8331, 0.0505], ["Si", 0.9993, 0.3334, 0.0493], ["C", 0.1667, 0.5, 0.0621], ["C", 0.3333, 0.8333, 0.0621], ["C", 0.1667, 1.0, 0.0621], ["C", 0.3333, 0.3333, 0.0621], ["C", 0.5, 0.6667, 0.0621], ["C", 0.5, 0.1667, 0.0621], ["C", 0.6667, 0.5, 0.0621], ["C", 0.8333, 0.8333, 0.0621], ["C", 0.6667, 1.0, 0.0621], ["C", 0.8333, 0.3333, 0.0621], ["C", 0.0, 0.6667, 0.0621], ["C", 0.0, 0.1667, 0.0621], ["Si", 0.1667, 0.5, 0.0996], ["Si", 0.3333, 0.8333, 0.0996], ["Si", 0.1667, 1.0, 0.0996], ["Si", 0.3333, 0.3333, 0.0996], ["Si", 0.5, 0.6667, 0.0996], ["Si", 0.5, 0.1667, 0.0996], ["Si", 0.6667, 0.5, 0.0996], ["Si", 0.8333, 0.8333, 0.0996], ["Si", 0.6667, 1.0, 0.0996], ["Si", 0.8333, 0.3333, 0.0996], ["Si", 0.0, 0.6667, 0.0996], ["Si", 0.0, 0.1667, 0.0996], ["C", 0.1667, 0.6667, 0.1121], ["C", 0.3333, 0.0, 0.1121], ["C", 0.1667, 0.1667, 0.1121], ["C", 0.3333, 0.5, 0.1121], ["C", 0.5, 0.8333, 0.1121], ["C", 0.5, 0.3333, 0.1121], ["C", 0.6667, 0.6667, 0.1121], ["C", 0.8333, 0.0, 0.1121], ["C", 0.6667, 0.1667, 0.1121], ["C", 0.8333, 0.5, 0.1121], ["C", 0.0, 0.8333, 0.1121], ["C", 0.0, 0.3333, 0.1121], ["Si", 0.1667, 0.6667, 0.1494], ["Si", 0.3333, 0.0, 0.1494], ["Si", 0.1667, 0.1667, 0.1494], ["Si", 0.3333, 0.5, 0.1494], ["Si", 0.5, 0.8333, 0.1494], ["Si", 0.5, 0.3333, 0.1494], ["Si", 0.6667, 0.6667, 0.1494], ["Si", 0.8333, 0.0, 0.1494], ["Si", 0.6667, 0.1667, 0.1494], ["Si", 0.8333, 0.5, 0.1494], ["Si", 0.0, 0.8333, 0.1494], ["Si", 0.0, 0.3333, 0.1494], ["C", 1.0, 0.5, 0.1617], ["C", 0.1667, 0.8333, 0.1617], ["C", 0.0, 0.0, 0.1617], ["C", 0.1667, 0.3333, 0.1617], ["C", 0.3333, 0.6667, 0.1617], ["C", 0.3333, 0.1667, 0.1617], ["C", 0.5, 0.5, 0.1617], ["C", 0.6667, 0.8333, 0.1617], ["C", 0.5, 1.0, 0.1617], ["C", 0.6667, 0.3333, 0.1617], ["C", 0.8333, 0.6667, 0.1617], ["C", 0.8333, 0.1667, 0.1617], ["Si", 1.0, 0.5, 0.1992], ["Si", 0.1667, 0.8333, 0.1992], ["Si", 0.0, 0.0, 0.1992], ["Si", 0.1667, 0.3333, 0.1992], ["Si", 0.3333, 0.6667, 0.1992], ["Si", 0.3333, 0.1667, 0.1992], ["Si", 0.5, 0.5, 0.1992], ["Si", 0.6667, 0.8333, 0.1992], ["Si", 0.5, 1.0, 0.1992], ["Si", 0.6667, 0.3333, 0.1992], ["Si", 0.8333, 0.6667, 0.1992], ["Si", 0.8333, 0.1667, 0.1992], ["C", 0.1667, 0.6667, 0.2116], ["C", 0.3333, 0.0, 0.2116], ["C", 0.1667, 0.1667, 0.2116], ["C", 0.3333, 0.5, 0.2116], ["C", 0.5, 0.8333, 0.2116], ["C", 0.5, 0.3333, 0.2116], ["C", 0.6667, 0.6667, 0.2116], ["C", 0.8333, 0.0, 0.2116], ["C", 0.6667, 0.1667, 0.2116], ["C", 0.8333, 0.5, 0.2116], ["C", 0.0, 0.8333, 0.2116], ["C", 0.0, 0.3333, 0.2116], ["H", 0.1667, 0.6667, 0.2328], ["H", 0.3333, 0.0, 0.2328], ["H", 0.1667, 0.1667, 0.2328], ["H", 0.3333, 0.5, 0.2328], ["H", 0.5, 0.8333, 0.2328], ["H", 0.5, 0.3333, 0.2328], ["H", 0.6667, 0.6667, 0.2328], ["H", 0.8333, 0.0, 0.2328], ["H", 0.6667, 0.1667, 0.2328], ["H", 0.8333, 0.5, 0.2328], ["H", 0.0, 0.8333, 0.2328], ["H", 0.0, 0.3333, 0.2328], ["O", 0.0145, 0.5171, 0.9668], ["Ca", 0.8229, 0.6438, 0.7097], ["Ca", 0.4642, 0.6312, 0.71], ["O", 0.1608, 0.3304, 0.968], ["Y", 0.243, 0.5192, 0.6566], ["O", 0.805, 0.6368, 0.6297], ["Ca", 0.4886, 0.8473, 0.9388], ["O", 0.9035, 0.201, 0.7413], ["O", 0.1683, 0.3444, 0.5755], ["O", 0.6835, 0.4185, 0.6799], ["O", 0.6894, 0.8413, 0.9112], ["O", 0.0233, 0.0804, 0.675], ["O", 0.0845, 0.9983, 0.858], ["Ca", 0.3604, 0.0594, 0.6038], ["Y", 0.8399, 0.2448, 0.8812], ["O", 0.476, 0.956, 0.6303], ["O", 0.6605, 0.2905, 0.5742], ["O", 0.884, 0.087, 0.8632], ["Ca", 0.2384, 0.991, 0.8884], ["O", 0.1563, 0.9863, 0.6313], ["O", 0.6858, 0.2651, 0.9077], ["Ca", 0.6935, 0.3912, 0.7632], ["O", 0.0273, 0.9894, 0.9134], ["Ca", 0.7351, 0.4868, 0.8839], ["O", 0.086, 0.6012, 0.7953], ["O", 0.5261, 0.5146, 0.5755], ["O", 0.7812, 0.9689, 0.63], ["O", 0.0137, 0.3089, 0.9101], ["Y", 0.6841, 0.0712, 0.6015], ["Ca", 0.3076, 0.3719, 0.7697], ["O", 0.7692, 0.6052, 0.7894], ["O", 0.8672, 0.4262, 0.8585], ["Ca", 0.9039, 0.516, 0.6577], ["O", 0.332, 0.2066, 0.9078], ["O", 0.3502, 0.9341, 0.9185], ["O", 0.1432, 0.6219, 0.6294], ["O", 0.1984, 0.8412, 0.5755], ["Y", 0.577, 0.8502, 0.6585], ["O", 0.2248, 0.1584, 0.7457], ["Ca", 0.3552, 0.4034, 0.6038], ["O", 0.0067, 0.729, 0.6791], ["O", 0.9566, 0.9508, 0.574], ["Ca", 0.5826, 0.5267, 0.6553], ["O", 0.7904, 0.3471, 0.7976], ["Y", 0.8816, 0.535, 0.8212], ["O", 0.4696, 0.6166, 0.788], ["O", 0.4593, 0.2946, 0.6302], ["O", 0.54, 0.8097, 0.7425], ["O", 0.6527, 0.3231, 0.9665], ["Ca", 0.0093, 0.3764, 0.6022], ["Y", 0.3308, 0.7014, 0.7689], ["Ca", 0.8345, 0.3447, 0.9437], ["Ca", 0.0088, 0.7108, 0.7649], ["Ca", 0.0881, 0.1155, 0.6003], ["O", 0.0923, 0.2227, 0.7907], ["Ca", 0.0206, 0.8058, 0.9411], ["O", 0.3637, 0.7237, 0.6791], ["Y", 0.309, 0.0285, 0.7305], ["O", 0.6365, 0.8492, 0.5742], ["Y", 0.9023, 0.1745, 0.6603], ["O", 0.8262, 0.9105, 0.7912], ["O", 0.3324, 0.6746, 0.9663], ["O", 0.4904, 0.9894, 0.5749], ["Ca", 0.8464, 0.0082, 0.9417], ["Y", 0.8555, 0.8483, 0.8841], ["O", 0.01, 0.5268, 0.5742], ["O", 0.5047, 0.0106, 0.9669], ["Ca", 0.2337, 0.843, 0.6632], ["Ca", 0.751, 0.7772, 0.5992], ["Ca", 0.6703, 0.6971, 0.8183], ["Ca", 0.499, 0.3344, 0.7086], ["Ca", 0.5819, 0.1894, 0.6599], ["O", 0.3507, 0.0887, 0.6857], ["O", 0.2198, 0.5012, 0.7461], ["Ca", 0.9151, 0.8537, 0.6586], ["O", 0.5373, 0.1782, 0.7364], ["O", 0.8433, 0.6744, 0.9678], ["Ca", 0.1123, 0.1829, 0.8852], ["O", 0.3636, 0.416, 0.6801], ["O", 0.7679, 0.655, 0.8518], ["Y", 0.0197, 0.4135, 0.7219], ["O", 0.4897, 0.494, 0.9661], ["O", 0.5885, 0.529, 0.7351], ["O", 0.6665, 0.8347, 0.9666], ["O", 0.9022, 0.5107, 0.7375], ["Ca", 0.9793, 0.0549, 0.8254], ["O", 0.4442, 0.6291, 0.6287], ["O", 0.3326, 0.1489, 0.968], ["Ca", 0.6658, 0.651, 0.9418], ["Ca", 0.671, 0.4456, 0.6006], ["Y", 0.4785, 0.1565, 0.9361], ["Ca", 0.3631, 0.7568, 0.6012], ["Ca", 0.9886, 0.361, 0.7837], ["O", 0.2461, 0.8354, 0.7522], ["Ca", 0.0183, 0.7087, 0.6017], ["O", 0.9005, 0.8294, 0.7417], ["O", 0.6699, 0.7325, 0.6797], ["O", 0.6862, 0.0638, 0.6808], ["Y", 0.9891, 0.0602, 0.758], ["Y", 0.2414, 0.1834, 0.6609], ["O", 0.0098, 0.9898, 0.9677], ["Ca", 0.173, 0.4919, 0.9424], ["O", 0.8346, 0.1706, 0.9671], ["O", 0.7973, 0.2672, 0.6301], ["O", 0.8489, 0.6737, 0.91], ["O", 0.8268, 0.6495, 0.5745], ["Ca", 0.1874, 0.1786, 0.9433], ["O", 0.0224, 0.4007, 0.6789], ["O", 0.3094, 0.1803, 0.5756], ["Ca", 0.6597, 0.0528, 0.7269], ["O", 0.1393, 0.2999, 0.6324], ["O", 0.861, 0.1759, 0.5744], ["Y", 0.6814, 0.7273, 0.7618]]}, "definitions": "The barrier for holes is the channel's valence edge less the insulator's, and that for electrons is the insulator's conduction edge less the channel's. By our own rule, the glass's valence edge passes over one filled level for every 20 anions, which in oxides usually puts it 0.2 to 0.7 eV under the highest, and with nitrogen can put it further. Its conduction edge passes over up to as many empty levels that are spread over fewer than ten atoms.", "run_times": ["r²SCAN and HSE06 on the channel's crystal (8 atoms): 8 s on 16 vCPUs (Intel Xeon).", "melt, quench and vibrations of the glass with PET-MAD, 6 runs (101 atoms): 681 to 1,760 s each on 4 vCPUs (AMD EPYC, Intel Xeon).", "r²SCAN relaxation of the glass in the DFT code, 6 runs (101 atoms): 188 to 1,106 s each on 16 vCPUs (Intel Xeon).", "levels of the glass in the DFT code, once with HSE06 and twice with dielectric-dependent PBE0, 6 runs (101 atoms): 273 to 957 s each on 16 vCPUs (Intel Xeon).", "melt and quench of the insulator on the channel with PET-MAD, 10 runs (281 atoms): 476 to 1,694 s each on 16 vCPUs (AMD EPYC, Intel Xeon).", "r²SCAN relaxation of the stack in the DFT code, 10 runs (377 atoms): 290 to 853 s each on 16 vCPUs (Intel Xeon)."]}